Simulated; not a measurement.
{"title": "A matched pair for the selective deposition of Mo: MoCl₅, with BuSH as the inhibitor, on oxidised Co and on SiO₂", "precursor": "MoCl₅ [molybdenum pentachloride]", "inhibitor": "BuSH [butanethiol]", "co-reactant": "H₂ [hydrogen]", "series": ["Selective deposition: MoCl₅ [molybdenum pentachloride], after BuSH [butanethiol], on two surfaces. The first is each member in turn, and the second is amorphous SiO₂ with 4.1 OH per nm²", "Selective deposition: MoCl₅ [molybdenum pentachloride], after each inhibitor, on two surfaces. The first is wurtzite CoO(0001) with 5.7 bridging OH per nm² (a model of cobalt's native oxide), and the second is amorphous SiO₂ with 4.1 OH per nm²"], "method": "Plane-wave PAW DFT, on periodic slabs. Learned potentials quenched any glass and proposed the poses and paths, and r²SCAN+rVV10 refined the lowest, so it gives the structures, bond lengths and charges. The other functionals' energies are single points on those structures, with hybrids only where the slab has a gap. A lower pose or path may exist, and only a few sorts of first reaction were searched. On a layer those were up to three sorts at what is left of the surface, and one attack on the inhibitor.", "known_errors": "Such calculations failed our test of whether they predict a measured selectivity. A kinetic rule, which we fixed beforehand, turned their energies into a call of growth on one surface, on the other, or with no selectivity. It was right for 22 of 50 published cases (44%), where always saying “no selectivity” is right for 25. Of the 25 selective cases it got 6 and had 3 backwards, and it called 9 of the other 25 selective. Where all the functionals agreed it was right for 19 of 38. On 24 further cases it got 11, as does that same guess. This tests the slabs, the energies and that rule together, and says nothing of any one energy's accuracy. The simpler comparisons of rates that are given here weren't tested themselves, and neither they nor the methods' agreement should be read as a forecast of whether or where a film grows. Each surface is one small, ideal patch, which is taken to stay as it is. A rate is that of the most reactive site that was found, however scarce, so a face with few such sites can seem as reactive as one with many. Steps, grain boundaries, dirt, later reactions, the precursor's decomposition in the gas and the growth of nuclei are left out, so a ratio of first steps' rates isn't a film's selectivity. This method's transition states missed our check against measurements: r²SCAN+rVV10 put 18 of 19, mostly of small molecules on silicon and metals, lower against the gas than experiments do, and was off by 0.38 eV on average (76% of their mean size, or 3.7 decades in a rate at 250 °C), and rev-vdW-DF2 by 0.30 eV (59%). A second check judged r²SCAN+rVV10's mean errors by pass marks that we fixed beforehand. Its measurements are mostly of small molecules, and its desorptions mostly of weakly bound ones, near 200 K. The 55 free-energy barriers to desorption from metals were 22% off, mostly too high, which passes, but is no better than guessing one value for all (rev-vdW-DF2 was 30% off, mostly too low, and misses). Without Au and Ag r²SCAN+rVV10's error is 32%, which would miss. The 31 on bare oxides and graphite were 18% off, which passes (rev-vdW-DF2 was 29% off, and misses). The 20 prefactors of desorption were 1.5 decades off, mostly too high, which only just passes, but is no better than guessing one value for all. The 16 free-energy barriers to a first reaction on metals were 26% off, mostly too low, which misses (rev-vdW-DF2 was 26% off, mostly too low, and misses). The 14 free-energy barriers to a layer's decomposition on metals were 51% off, mostly too high, which misses, and is no better than guessing one value for all (rev-vdW-DF2 was 50% off, and misses). The worst was four times too high, in a perfect layer that left its fragments no free site, and 3 more layers gave no value. The 10 chances that a precursor reacts at a collision were 4.2 decades off, too high in 8, which misses, and is no better than guessing one value for all (rev-vdW-DF2 was 4.0 decades off, too high in 8, and misses). About half of those references are our estimates from the dose that saturates a face, whereas the calculation is for its best site. The 12 chances that H₂ or CH₄ reacts at a collision with a metal were 1.6 decades off, too high in 12, which passes (rev-vdW-DF2 was 1.0 decades off, too high in 10, and passes). The 43 full layers' densities were 27% off, which misses. On metals the outcome was right for 42 of 43 molecules that react on heating, and 18 of 27 that leave whole, which misses. Another 5 of its slowest cases hadn't ended. No rate was checked for a precursor of Mo, Ru or Hf, on a native oxide, or for any precursor on a layer. On the cobalt oxide, rev-vdW-DF2 and optB88-vdW nearly close the slab's gap (to 0.1 and 0.2 eV, against 0.9 in r²SCAN+rVV10 and 2.6 in HSE06-D3(BJ)), so their values there deserve less trust. For two layers' loss by heat they put the products 0.4 to 1.1 eV (18 to 36%) below r²SCAN+rVV10's, where HSE06-D3(BJ) put them 0.3 eV above. The SiO₂ slab isn't in its lowest form. The values here count from the slab as it was prepared, unless they say otherwise.", "definitions": "Energies are electronic ones, in eV, with no zero-point term. A binding energy, a top and a reaction energy count from the surface and the molecule apart, and are negative where they lie lower. A reaction's top is its highest saddle, or what stands in for one, and its products may lie higher still. Its barrier is that top above the whole molecule's bound state, as it's given. No barrier was searched between that state and the gas or a path's start, so the desorption barrier is taken as the binding's size. A reaction's values are those of the site where its path was followed, and its product may lie lower at another. A table of the fastest reaction's rates takes each method's own fastest at each temperature. But on a layer each reaction's way in from the gas was followed too, and gives the top where it's the harder step. A layer's loss counts from the intact layer, with any co-reactant apart. It's that of one of the better-held molecules, so a weaker one may go sooner, and the last ones later. A method that has no value for it is given r²SCAN+rVV10's in the fates. Those and the uptakes are a freshly dosed layer's, before any co-reactant. A star marks what is bound to the surface, and ·H a molecule or ligand that has taken up a hydrogen.", "rates": {"about": "Rates are by transition-state theory, from each named method's energies on r²SCAN+rVV10's structures, with a value for each temperature. The spread is the range of the methods' logarithms. rev-vdW-DF2 and optB88-vdW are close kin, so their agreement shows little. Gases are ideal, with their translation, rigid rotation, symmetry number and spin. Calculated vibrations are r²SCAN+rVV10's harmonic ones, of the whole molecule and of the surface's light atoms that it engages. A small imaginary one counts as real, and any under 50 cm⁻¹ is raised to that. Vibrations from the clean face are r²SCAN+rVV10's harmonic ones for the same sort of state without the inhibitor, so they leave out any entropy that crowding takes. Estimated vibrations come from a rule of ours, which turns a gas's rigid motions into soft vibrations and is fitted to calculated ones, so their prefactors are only typical ones. On 919 calculated states, most of them outside that fit, it misses the free energy's thermal part by 12% on average (about 13-fold in a rate at 280 °C), and by far more with bulky ligands, so it's shifted to match a like calculated state where there is one. Every site is taken to cover 0.2 nm², to match the calculated one, to ignore its neighbours and to trap each molecule that strikes it while it's empty. Desorption follows from that by detailed balance. “At once” marks a constant over kT/h, about 10¹³ s⁻¹, where this theory fails and no spread is given. A reaction's rate is how fast an unreacted site is converted for good, if that were its only reaction. A product can fall back until its by-product leaves, or until a further step uses it up, which is assumed to take a second. Only the time that a site spends unreacted is counted, so a rate can exceed that step's. A layer's group that leaves as a molecule counts as lost only once it's in the gas. The rate includes the wait for a molecule, so it can't exceed the collisions, and methods that all reach that limit may still differ on the barrier. Tunnelling, other conformers and a weakly bound molecule's free gliding are left out, so the spread isn't the whole error. These are single steps on an ideal face, and not rates of growth.", "celsius": [250, 400, 550], "pressures_Pa": {"precursor": 10, "inhibitor": 100, "co-reactant": 100}}, "surfaces": {"oxidised Co": {"is": "wurtzite CoO(0001) with 5.7 bridging OH per nm² (a model of cobalt's native oxide)", "note": "A real native oxide is disordered, has the metal beneath it, and is closer to Co(OH)₂ and rock-salt CoO, whose Co has six bonds. Wurtzite stands in for those because a rock-salt slab had several orbital states within about 0.1 eV, between which repeated runs differed. No Hubbard U is applied to Co.", "slab's_band_edges_from_the_vacuum_eV": {"r²SCAN+rVV10": {"highest_filled": -4.19, "lowest_empty": -3.25}, "HSE06-D3(BJ)": {"highest_filled": -5.26, "lowest_empty": -2.65}}}, "SiO₂": {"is": "amorphous SiO₂ with 4.1 OH per nm²", "note": "This is one patch of 1.5 nm² of one glass, whose sites differ from each other and from other patches'. It has strained small rings, and hollows about 5 Å deep.", "slab's_band_edges_from_the_vacuum_eV": {"r²SCAN+rVV10": {"highest_filled": -8.15, "lowest_empty": -1.93}, "HSE06-D3(BJ)": {"highest_filled": -9.09, "lowest_empty": -1.75}}}}, "precursor_on_the_clean_surfaces": {"oxidised Co": {"cell": "1.40 nm², 120 atoms before the gas, 1×1 k-points and 540 eV", "doubts": ["Some of these results are doubtful; see the notes after them."], "whole_molecule": {"held_by": "1 bond between its Mo and the face's O, 2 bonds between its Cl and the face's Co and 2 hydrogen bonds between its Cl and the face's H", "shortest_distances_Å": {"its Mo to the face's O": 1.74, "its Cl to the face's Co": 2.29, "its Cl to the face's H": 2.28}, "its_most_stretched_bond": "Mo–Cl, by 17%", "bader_charge_of_the_bound_molecule_e": -0.72, "binding_energy_eV": {"r²SCAN+rVV10": -4.48, "rev-vdW-DF2": -4.07, "optB88-vdW": -4.3, "HSE06-D3(BJ)": -4.67, "spread": "0.60 eV (13%)"}, "vibrations": "calculated", "desorption": {"log10_prefactor_per_second_at_400_C": 17.3, "log10_rate_constant_per_second": {"r²SCAN+rVV10": [-24.5, -15.2, -9.3], "rev-vdW-DF2": [-20.5, -12.1, -6.7], "optB88-vdW": [-22.8, -13.8, -8.2], "HSE06-D3(BJ)": [-26.4, -16.6, -10.4], "spread": [5.9, 4.5, 3.7]}}}, "fastest_reaction_by_r²SCAN+rVV10_at_400_C": {"equation": "MoCl₅ → MoCl₄* + Cl*", "doubts": ["Its top is the highest structure on the lowest way through all that DFT's search calculated, and may be no true saddle.", "Some of these results are doubtful; see the notes after them."], "sort": "scission of its Mo–Cl bond", "lengths_at_its_top_Å": {"Mo–Cl, parting": 3.57, "Mo–O, forming": 1.72, "Cl–Co, forming": 2.25}, "bader_charge_of_the_gas's_atoms_at_its_end_e": -1.03, "reaction_energy_eV": {"r²SCAN+rVV10": -4.38, "rev-vdW-DF2": -3.93, "optB88-vdW": -4.11, "HSE06-D3(BJ)": -3.93, "spread": "0.45 eV (10%)"}, "vibrations": "calculated", "log10_prefactor_per_second_at_400_C": 13.2, "notes_on_the_results": {"doubts": ["An approximate top stands in for its transition state, so its rate is rough. By r²SCAN+rVV10 at 400 °C its product mostly falls back, so its rate rests on the assumed further step, and would be higher if that is quicker.", "Its reaction energy is that of a lower form of the product, to which no way was calculated."]}}, "notes_on_the_results": {"doubts": ["The face has rearranged under the bound molecule, in that 3 of its Co–O and 1 of its O–H bonds parted. The binding includes that, and no barrier to it was searched for."]}}, "SiO₂": {"cell": "1.45 nm², 101 atoms before the gas, 1×1 k-points and 540 eV", "whole_molecule": {"held_by": "1 bond between its Mo and the face's O and 1 hydrogen bond between its Cl and the face's H", "shortest_distances_Å": {"its Mo to the face's O": 2.28, "its Cl to the face's H": 2.11}, "bader_charge_of_the_bound_molecule_e": -0.04, "binding_energy_eV": {"r²SCAN+rVV10": -1.08, "rev-vdW-DF2": -0.9, "optB88-vdW": -1.18, "HSE06-D3(BJ)": -1.15, "spread": "0.28 eV (26%)"}, "vibrations": "calculated", "desorption": {"log10_prefactor_per_second_at_400_C": 17.6, "log10_rate_constant_per_second": {"r²SCAN+rVV10": [8.3, 10.4, 11.7], "rev-vdW-DF2": [10.0, 11.7, 12.8], "optB88-vdW": [7.4, 9.7, 11.1], "HSE06-D3(BJ)": [7.6, 9.9, 11.3], "spread": [2.6, 2.0, 1.7]}}}, "fastest_reaction_by_r²SCAN+rVV10_at_400_C": {"equation": "O–H* + MoCl₅ → O–MoCl₄* + HCl", "doubts": ["Some of these results are doubtful; see the notes after them."], "sort": "exchange of its Cl with the face's O–H", "lengths_at_its_top_Å": {"O–H, parting": 1.83, "H–Cl, forming": 1.31, "Mo–O, forming": 1.96}, "reaction_energy_with_the_by_product_in_the_gas_eV": {"r²SCAN+rVV10": -0.2, "rev-vdW-DF2": -0.15, "optB88-vdW": -0.4, "HSE06-D3(BJ)": -0.35, "spread": "0.25 eV (125%)"}, "the_same_with_the_product_settled_to_a_lower_form_which_the_rates_do_not_use_eV": {"r²SCAN+rVV10": -0.67, "rev-vdW-DF2": -0.5, "optB88-vdW": -0.65, "HSE06-D3(BJ)": -0.72, "spread": "0.22 eV (33%)"}, "desorption_barrier_of_the_by_product_eV": {"r²SCAN+rVV10": 0.34, "rev-vdW-DF2": 0.31, "optB88-vdW": 0.4, "HSE06-D3(BJ)": 0.37, "spread": "0.09 eV (26%)"}, "vibrations": "calculated", "log10_prefactor_per_second_at_400_C": 13.3, "notes_on_the_results": {"doubts": ["Another proposed path, which might be lower, came to nothing in DFT."]}}, "other_reactions": [{"equation": "MoCl₅ → MoCl₄* + Cl*", "no_result": "DFT followed it, but its top, its product or its rate was unsound, so its values are left out. As calculated it wasn't clearly faster than those that are given, though it might be."}]}}, "inhibitor_on_the_clean_surfaces": {"oxidised Co": {"cell": "1.40 nm², 120 atoms before the gas, 1×1 k-points and 540 eV", "doubts": ["Some of these results are doubtful; see the notes after them."], "whole_molecule": {"held_by": "1 bond between its S and the face's Co and 1 hydrogen bond between its H and the face's O", "shortest_distances_Å": {"its S to the face's Co": 2.34, "its H to the face's O": 2.02}, "bader_charge_of_the_bound_molecule_e": 0.06, "binding_energy_eV": {"r²SCAN+rVV10": -1.12, "rev-vdW-DF2": -1.09, "optB88-vdW": -1.26, "HSE06-D3(BJ)": -1.03, "spread": "0.23 eV (21%)"}, "vibrations": "calculated", "desorption": {"log10_prefactor_per_second_at_400_C": 17.2, "log10_rate_constant_per_second": {"r²SCAN+rVV10": [7.5, 9.7, 11.1], "rev-vdW-DF2": [7.8, 9.9, 11.2], "optB88-vdW": [6.2, 8.7, 10.2], "HSE06-D3(BJ)": [8.4, 10.4, 11.6], "spread": [2.2, 1.7, 1.4]}}}, "fastest_reaction_by_r²SCAN+rVV10_at_400_C": {"equation": "OH* + BuSH → SBu* + H₂O", "sort": "condensation of its S–H with the face's O–H group", "lengths_at_its_top_Å": {"S–H, parting": 1.37, "H–O, forming": 1.88, "Co–S, forming": 2.35}, "the_same_with_the_product_settled_to_a_lower_form_which_the_rates_do_not_use_eV": {"r²SCAN+rVV10": -0.83, "rev-vdW-DF2": -0.86, "optB88-vdW": -0.93, "HSE06-D3(BJ)": -0.93, "spread": "0.10 eV (12%)"}, "desorption_barrier_of_the_by_product_eV": {"r²SCAN+rVV10": 1.06, "rev-vdW-DF2": 0.77, "optB88-vdW": 0.87, "HSE06-D3(BJ)": 0.97, "spread": "0.29 eV (27%)"}, "vibrations": "calculated", "log10_prefactor_per_second_at_400_C": 12.5}, "other_reactions": [{"equation": "BuSH → SBu* + H*, by S–H scission", "doubts": ["Some of these results are doubtful; see the notes after them."], "notes_on_the_results": {"doubts": ["At 400 °C its product mostly falls back.", "Another proposed path, which might be lower, came to nothing in DFT.", "Its top has no imaginary vibration among the atoms that were moved, so it's very flat, or needs more of the face to move.", "Its reaction energy is that of a lower form of the product, to which no way was calculated."]}}], "notes_on_the_results": {"doubts": ["The face has rearranged under the bound molecule, in that 1 of its Co–O bonds parted. The binding includes that, and no barrier to it was searched for."]}}, "SiO₂": {"cell": "1.45 nm², 101 atoms before the gas, 1×1 k-points and 540 eV", "whole_molecule": {"held_by": "2 hydrogen bonds between its S and the face's H", "shortest_distances_Å": {"its S to the face's H": 2.17}, "bader_charge_of_the_bound_molecule_e": 0.09, "binding_energy_eV": {"r²SCAN+rVV10": -0.94, "rev-vdW-DF2": -0.9, "optB88-vdW": -1.14, "HSE06-D3(BJ)": -1.03, "ωB97M-V": -0.94, "spread": "0.24 eV (26%)"}, "vibrations": "calculated", "desorption": {"log10_prefactor_per_second_at_400_C": 17.2, "log10_rate_constant_per_second": {"r²SCAN+rVV10": [9.5, 11.2, 12.3], "rev-vdW-DF2": [9.9, 11.6, 12.6], "optB88-vdW": [7.5, 9.7, 11.1], "HSE06-D3(BJ)": [8.6, 10.6, 11.8], "ωB97M-V": [9.5, 11.3, 12.3], "spread": [2.4, 1.9, 1.5]}}}, "fastest_reaction_by_r²SCAN+rVV10_at_400_C": {"equation": "OH* + BuSH → SBu* + H₂O", "sort": "condensation of its S–H with the face's O–H group", "lengths_at_its_top_Å": {"S–H, parting": 1.68, "Si–O, parting": 1.74, "H–O, forming": 1.16, "Si–S, forming": 2.47}, "desorption_barrier_of_the_by_product_eV": {"r²SCAN+rVV10": 0.2, "rev-vdW-DF2": 0.06, "optB88-vdW": 0.13, "HSE06-D3(BJ)": 0.06, "ωB97M-V": 0.17, "spread": "0.14 eV (70%)"}, "vibrations": "calculated", "log10_prefactor_per_second_at_400_C": 11.9}, "other_reactions": [{"equation": "BuSH → SBu* + H*, by S–H scission, opening one of the face's Si–O bonds", "notes_on_the_results": {"doubts": ["At 400 °C its product mostly falls back.", "A path with a saddle 0.12 eV lower was passed over, for its poorer product or its other stages."]}}]}}, "inhibitor_layers": {"oxidised Co": {"form": "a layer of C₄H₉S from BuSH, held by S–Co bonds, in place of some of the face's OH (BuSH + OH* → C₄H₉S* + H₂O)", "molecules_in_the_cell": 8, "molecules_per_nm2": 5.7, "height_Å": 6.3, "bonds_to_the_face": {"S–Co": {"for_each_molecule": 2.0, "mean_Å": 2.33}}, "share_of_the_face_hidden_from_above": 0.99, "widest_opening_from_above_Å": 0.4, "widest_opening_with_one_missing_Å": 1.8, "energy_of_adding_the_first_eV": {"r²SCAN+rVV10": -0.87, "rev-vdW-DF2": -0.94, "optB88-vdW": -1.01, "HSE06-D3(BJ)": -0.94, "spread": "0.14 eV (16%)"}, "loss_by_heat": {"equation": "C₄H₉S* → C₄H₈ + SH*", "reaction_energy_with_the_by_product_in_the_gas_eV": {"r²SCAN+rVV10": 1.23, "rev-vdW-DF2": 1.14, "optB88-vdW": 1.32, "HSE06-D3(BJ)": 1.21, "spread": "0.18 eV (15%)"}, "vibrations": "calculated", "log10_rate_per_molecule_per_second": {"r²SCAN+rVV10": [-4.8, -0.6, 2.0], "rev-vdW-DF2": [-3.2, 0.5, 3.0], "optB88-vdW": [-3.5, 0.4, 2.8], "HSE06-D3(BJ)": [-9.6, -4.4, -1.0], "spread": [6.4, 4.9, 4.0]}}, "loss_by_H₂": {"equation": "C₄H₉S* + H₂ → BuSH + H*", "doubts": ["Some of these results are doubtful; see the notes after them."], "reaction_energy_with_the_by_product_in_the_gas_eV": {"r²SCAN+rVV10": 1.83, "rev-vdW-DF2": 1.5, "optB88-vdW": 1.81, "HSE06-D3(BJ)": 1.91, "spread": "0.41 eV (22%)"}, "vibrations": "calculated", "log10_rate_per_molecule_per_second": {"r²SCAN+rVV10": [-8.6, -5.8, -4.1], "rev-vdW-DF2": [-6.9, -4.6, -3.1], "optB88-vdW": [-7.9, -4.9, -3.4], "HSE06-D3(BJ)": [-9.7, -6.8, -4.9], "spread": [2.8, 2.2, 1.8]}, "notes_on_the_results": {"doubts": ["Bonds changed as its surface was relaxed, so that may differ from its description.", "Its saddle is DFT's version of a proposed path's top, and wasn't joined to the reactants and the product, so a higher one may lie on the way.", "This is of H₂'s binding. No bound state of the whole molecule was found."]}}}, "SiO₂": {"form": "a layer of C₄H₉S from BuSH, held by S–Si bonds, in place of some of the face's OH (BuSH + OH* → C₄H₉S* + H₂O)", "molecules_in_the_cell": 5, "molecules_per_nm2": 3.4, "height_Å": 3.5, "bonds_to_the_face": {"S–Si": {"for_each_molecule": 1.0, "mean_Å": 2.11}}, "share_of_the_face_hidden_from_above": 0.94, "widest_opening_from_above_Å": 1.6, "widest_opening_with_one_missing_Å": 2.4, "face's_protons_left_in_the_cell": {"O–H": 1}, "energy_of_adding_the_first_eV": {"r²SCAN+rVV10": 0.24, "rev-vdW-DF2": 0.19, "optB88-vdW": 0.06, "HSE06-D3(BJ)": 0.06, "ωB97M-V": 0.2, "spread": "0.18 eV (75%)"}, "notes_on_the_results": {"doubts": ["By r²SCAN+rVV10 this form wouldn't be taken up in 100 s at 100 Pa and then stay for a second, between 100 and 300 °C, so the layer may not form.", "At 200 °C, with the inhibitor at 100 Pa and what it gives off at 0.1 Pa, this layer's free energy is about 1.7 eV a cell above that of the clean face, by r²SCAN+rVV10 and a lone molecule's thermal terms. So it would fill only with more of the inhibitor, or less of that gas."]}}}, "precursor_on_a_full_layer": {"oxidised Co": {"note": "These take the layer as given, though r²SCAN+rVV10 doesn't show it to stay at 550 °C.", "cell": "1.40 nm², with 216 atoms in the slab and its layer, 1×1 k-points and a cutoff of 540 eV", "whole_molecule": {"held_by": "no bond or hydrogen bond, going by distances", "shortest_distances_Å": {"its Cl to an inhibitor's H": 2.78}, "height_of_its_Mo_above_the_undisturbed_layer's_highest_heavy_atom_Å": 2.9, "bader_charge_of_the_bound_molecule_e": -0.39, "binding_energy_eV": {"r²SCAN+rVV10": -0.74, "rev-vdW-DF2": -0.72, "optB88-vdW": -0.9, "HSE06-D3(BJ)": -0.32, "spread": "0.58 eV (78%)"}, "vibrations": "estimated", "desorption": {"log10_prefactor_per_second_at_400_C": 16.5, "log10_rate_constant_per_second": {"r²SCAN+rVV10": [10.7, 12.1, 12.9], "rev-vdW-DF2": [11.0, 12.3, 13.0], "optB88-vdW": [9.2, 10.9, 11.9], "HSE06-D3(BJ)": ["at once", "at once", "at once"]}}}}, "SiO₂": "It wasn't calculated, since this layer isn't shown to stay at any of these temperatures, by any of the methods."}, "precursor_on_a_layer_with_one_molecule_missing": {"oxidised Co": {"note": "These take the layer as given, though r²SCAN+rVV10 doesn't show it to stay at 550 °C.", "cell": "1.40 nm², with 204 atoms in the slab and its layer, 1×1 k-points and a cutoff of 540 eV", "doubts": ["Some of these results are doubtful; see the notes after them."], "not_searched": ["The products of scission of its Mo–Cl bond didn't keep their bonds as DFT relaxed them."], "whole_molecule": {"held_by": "the charge that it has traded with the surface, with no bond or hydrogen bond, going by distances", "shortest_distances_Å": {"its Cl to an inhibitor's H": 2.63}, "height_of_its_Mo_above_the_undisturbed_layer's_highest_heavy_atom_Å": 0.7, "bader_charge_of_the_bound_molecule_e": -0.57, "binding_energy_eV": {"r²SCAN+rVV10": -1.08, "rev-vdW-DF2": -0.96, "optB88-vdW": -1.22, "HSE06-D3(BJ)": -0.47, "spread": "0.75 eV (69%)"}, "vibrations": "estimated", "desorption": {"log10_prefactor_per_second_at_400_C": 16.4, "log10_rate_constant_per_second": {"r²SCAN+rVV10": [7.4, 9.4, 10.6], "rev-vdW-DF2": [8.5, 10.3, 11.4], "optB88-vdW": [6.0, 8.3, 9.8], "HSE06-D3(BJ)": ["at once", "at once", "at once"]}}}, "notes_on_the_results": {"doubts": ["The whole precursor also has a lower state between the inhibitors. In r²SCAN+rVV10 it lies at -1.53 eV from the gas, and a held structure on that way in at -1.13. The rates don't wait in it, and so may be too high where it's cool.", "The bound precursor is partly or wholly an ion, with no bond to the face or the layer. Such ions repel, so this binding holds only for about one to a cell, and doesn't show that they would fill the sites."]}}, "SiO₂": "It wasn't calculated, since this layer isn't shown to stay at any of these temperatures, by any of the methods."}, "comparison": {"about": "These are calculated steps on ideal slabs, and no forecast of whether or where a film grows, even where the methods agree. A rule that we built on such steps called 22 of 50 published cases of selective deposition rightly (44%), where always saying “no selectivity” gets 25. What follows comes from the same states as the rates above. The precursor's uptake is how often an empty site gains it for at least a second. Where the bound molecule stays that long, every collision is assumed to count, less any that a calculated saddle before that state turns back. Otherwise it's the collisions times the chance of its likeliest reaction that leaves its central atom there. It has a range where a product can fall back or carry that atom off, or where the whole molecule, if it ignored its neighbours, would fill most sites but leaves within a second, as the further step that uses that state up takes a second or no time. Where r²SCAN+rVV10 has a by-product leave within that second, its calculated exit is the further step, and gives no range. By our own criterion the inhibitor stays where a lone molecule takes the layer's form within 100 s at 100 Pa, and then can't return to the gas within a second. A form that loses an H to a metal, or an acidic one to a bare metallic nitride's N or a metal's adsorbed O (whose hop to the metal is assumed), stays instead unless it's over 0.2 eV uphill in free energy, with that H adsorbed or gone as H₂ at 0.1 Pa, and always where we lack the H's energy. The layer is then taken to be complete, unless heat removes one of its molecules, or takes one over the top of a scission on a metal (other than a β hydrogen's), within a second, which may only thin it, and the precursor then has no rate. Nor has it where a form that wouldn't last crosses such a top, or loses one of two fragments other than H, sooner than it returns to the gas. Otherwise, where no form stays the surface is taken to be clean, though a few molecules may still break there, and where only another form does, whose layer wasn't calculated, the precursor has no rate. A layer is full by our own cut-off on what a further molecule gains, and a missing molecule's site is as it was before the inhibitor came. Further bonds, cross-links and reactions of a molecule's leftover ligands are left out, and only a few sorts of loss were searched. A form that has given off a by-product is assumed not to return, though on a hydroxylated oxide it might, by taking a neighbouring OH's proton.", "the_inhibitor's_fate": {"oxidised Co": {"r²SCAN+rVV10": ["stays", "stays", "thins or decomposes"], "optB88-vdW": ["stays", "thins or decomposes", "thins or decomposes"], "HSE06-D3(BJ)": ["stays", "stays", "stays"]}, "SiO₂": {"r²SCAN+rVV10": ["reacts too slowly to stay", "reacts too slowly to stay", "reacts too slowly to stay"], "rev-vdW-DF2": ["reacts too slowly to stay", "reacts too slowly to stay", "reacts too slowly to stay"], "optB88-vdW": ["reacts too slowly to stay", "reacts too slowly to stay", "reacts too slowly to stay"], "HSE06-D3(BJ)": ["reacts too slowly to stay", "reacts too slowly to stay", "reacts too slowly to stay"], "ωB97M-V": ["reacts too slowly to stay", "reacts too slowly to stay", "reacts too slowly to stay"]}}, "log10_of_the_precursor's_uptake_on_oxidised Co_over_that_on_SiO₂": {"without the inhibitor": {"r²SCAN+rVV10": [1.0, 1.8, 2.2], "rev-vdW-DF2": [2.0, 2.5, 2.8], "optB88-vdW": [0.0, 0.4, 1.0], "HSE06-D3(BJ)": [0.3, 1.1, 1.6], "spread": [2.0, 2.1, 1.8]}}, "at_400_C": {"the inhibitor": "By r²SCAN+rVV10, on oxidised Co the inhibitor stays, and on SiO₂ it reacts too slowly to stay. On oxidised Co heat removes a better-held molecule of the layer in very roughly 10^1 s (C₄H₉S* → C₄H₈ + SH*, +1.2 eV). What that leaves can differ from the calculated gap. By rev-vdW-DF2 and optB88-vdW, on oxidised Co it thins or decomposes.", "without the inhibitor": "By r²SCAN+rVV10, on oxidised Co the precursor binds by 4.5 eV and stays, and is assumed to be taken up at every collision, which is an upper limit, as any barrier on its way in is left out. On oxidised Co the face has to rearrange to reach its bound state. On SiO₂ the precursor is taken up by reacting (O–H* + MoCl₅ → O–MoCl₄* + HCl), at about 10^2 s⁻¹. On SiO₂ that reaction may have an easier way than the one that is given, so the rate may be too low. Its calculated uptake is at least tenfold faster on oxidised Co by r²SCAN+rVV10, rev-vdW-DF2 and HSE06-D3(BJ), but within tenfold on the two by optB88-vdW. It's over 1 s⁻¹ on both by all 4 methods."}}, "run_times": {"about": "Measured hours of all the calculations that this pair draws on, most of which other records share. A card is a GPU.", "programs": ["dft", "dft", "PET-MAD-S 1.6.0", "PET-OMat-S 1.0.0", "simple-dftd3 1.7"], "r²SCAN+rVV10": {"core_hours": 1708.01, "card_hours": 3.92}, "rev-vdW-DF2": {"core_hours": 137.5}, "optB88-vdW": {"core_hours": 108.76}, "HSE06-D3(BJ)": {"core_hours": 629.39, "card_hours": 0.38}, "ωB97M-V": {"core_hours": 0.53, "card_hours": 0.15}, "searches, and other runs": {"core_hours": 539.01, "card_hours": 0.34}}}